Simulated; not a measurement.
{"material": "amorphous SiO₂/largely crystalline HfO₂ with an oxide layer of 50% Be and 50% Ce", "family": "dipole layers between amorphous silica and largely crystalline hafnia", "design": {"dopant": "Be", "codopant": "Ce", "share": 50}, "added_cations_1e14_per_cm2": {"Be": 3.63, "Ce": 3.63}, "method": "Learned potentials made this structure. NEP89 quenched the two films, and PET-MAD relaxed them, and then, with every mass set to 25 u, melted the middle of the stack at 5000 K, held it at 3200 K for 4.5 ps, cooled it to 1400 K in 9 ps and then to 100 K, and relaxed it. r²SCAN at 500 eV (PAW, Γ point, dipole correction) then relaxed it for up to 12 steps, towards 0.12 eV/Å. Atoms tagged 0 stayed where the potentials put them, and those tagged 2 moved as one body. The undoped stacks' and crystalline oxides' values were calculated beforehand in the DFT code, with the same PAW files. A threshold shift is the vacuum step of a blank, which is the same stack with a layer of HfO₂, less this stack's.", "check_against_measurements": "This method missed its check: for six elements, differences between mean shifts were 0.32 V off, where 0.25 was allowed and predicting no change gives 0.44. That supports a large change's direction, and not its size. The other quantities are unchecked. No measured shift was compared for Be. No measured shift was compared for Ce.", "limits": "There is no silicon channel, gate metal or fixed charge, and the layer was put at the interface by hand. The potentials have no explicit long-range electrostatics. PET-MAD's energies favour large dipoles more than r²SCAN's do, so it probably exaggerates differences between layers. The slab's free faces can set its gap. The melt's height is fixed by an assumed volume for each oxide, which the added thickness mostly repeats.", "note": "This is one small glass. Its step scatters from glass to glass by 0.6 to 1.2 V, depending on the layer, so only the mean of many is a prediction. A state's shares are as the DFT code divides it among the atoms, and another division would give other shares.", "zero_of_the_shifts": "The blank only adds HfO₂ to HfO₂, which should shift nothing, yet its vacuum step lies 0.26 ± 0.05 V from that of the stack with no layer, for an unknown cause. So the zero of these shifts is unsure by about that much, and those from the blank were mostly more negative than the measured ones.", "threshold_shift_of_all_cells_V": {"mean": -0.338, "standard_error": 0.061, "cells": 125, "mean_from_the_stack_with_no_layer": -0.088}, "r2SCAN": {"vacuum_step_hafnia_less_silica_eV": -0.298, "slab_gap_eV": 1.017, "highest_filled_state_shares": {"O": 0.96, "Si": 0.0, "Hf": 0.04, "Be": 0.0, "Ce": 0.0}, "lowest_empty_state_shares": {"O": 0.04, "Si": 0.0, "Hf": 0.0, "Be": 0.0, "Ce": 0.95}, "threshold_shift_V": -1.226, "largest_force_left_eV_per_angstrom": 0.361, "dopants": {"Be": {"effective_coordination_number": 2.95, "oxygen_bond_angstrom": 1.555, "share_of_its_oxygens_on_Si": 0.36, "share_of_its_oxygens_on_Hf": 0.45}, "Ce": {"effective_coordination_number": 4.14, "oxygen_bond_angstrom": 2.18, "share_of_its_oxygens_on_Si": 0.41, "share_of_its_oxygens_on_Hf": 0.47}}, "Si_O_Si_bridges": 39, "oxygens_on_one_Si": 17, "O_O_bonds": 0}, "structure_from_the_learned_potentials": {"cell_angstrom": [10.5, 10.5, 29.0], "elements": "O Si Si O O O Si O O O O Si O Si Si O Si Si O O O Si Si O O O O O O O O O Si O O O Si Si O O O Si O O O O Si O Si O Si O O O O Si O O Si Si O O Si Si O O Si O Si O O O Hf O O Hf O O Hf O O O Hf Hf Hf O O Hf O O Hf O O Hf O O O Hf O O O O O O Hf Hf O O O O O O O O O O O Hf Hf O O O O O O Hf Hf O O Hf O O Hf Hf Hf O O O O Hf O Hf Hf Hf Be Be O Ce Be O Ce O O O O Ce O Be Ce O O O O O", "tags": "11011110011110101111101110110111100101000000001100000110011111001001000012212211222112212211122211111112211121121222122111212212221122222111122111111111111111111111", "positions_angstrom": [[1.184, 2.246, 9.658], [1.989, 9.604, 9.365], [0.545, 3.571, 9.053], [2.948, 1.462, 11.611], [10.475, 4.479, 10.245], [7.47, 1.961, 12.09], [4.525, 1.236, 12.063], [4.433, 6.752, 5.466], [5.133, 9.379, 5.962], [8.955, 9.234, 10.782], [4.926, 5.616, 9.738], [2.201, 7.205, 10.768], [9.42, 0.496, 13.369], [8.955, 9.348, 7.102], [7.544, 5.121, 16.635], [5.259, 4.156, 5.522], [0.041, 8.843, 11.369], [7.664, 8.063, 10.671], [9.424, 3.106, 13.199], [5.202, 0.385, 10.85], [7.374, 4.634, 12.453], [8.358, 6.497, 8.356], [2.559, 7.318, 16.152], [3.162, 3.191, 14.365], [3.504, 3.277, 10.006], [4.256, 7.725, 7.903], [2.845, 8.657, 10.388], [8.506, 6.82, 9.96], [6.817, 6.023, 8.28], [5.208, 2.789, 12.077], [7.212, 2.727, 20.124], [7.241, 7.622, 12.097], [6.088, 10.41, 9.59], [9.848, 2.943, 8.078], [9.446, 10.3, 8.316], [9.663, 6.231, 13.886], [4.066, 5.213, 5.9], [2.702, 1.897, 10.021], [5.896, 3.523, 7.932], [5.955, 1.586, 6.007], [10.474, 4.151, 5.789], [6.244, 3.152, 6.386], [1.408, 8.662, 8.139], [2.59, 8.597, 5.899], [10.284, 9.016, 6.177], [8.441, 7.936, 7.676], [6.742, 3.351, 11.712], [9.596, 1.357, 10.888], [6.064, 0.06, 6.62], [7.864, 3.404, 6.2], [1.165, 8.214, 6.606], [2.559, 4.74, 5.452], [1.379, 4.453, 7.955], [7.493, 0.697, 9.636], [4.382, 0.628, 13.52], [1.242, 4.994, 6.404], [0.971, 6.608, 6.435], [2.464, 6.322, 9.448], [9.043, 1.691, 12.427], [9.036, 0.278, 9.826], [6.541, 8.831, 9.787], [6.836, 3.866, 10.166], [9.262, 3.897, 6.864], [3.867, 6.323, 8.693], [2.816, 0.472, 9.125], [5.434, 0.229, 8.12], [4.122, 8.143, 6.305], [0.696, 9.941, 10.342], [6.134, 4.733, 8.993], [9.126, 5.378, 7.506], [7.634, 10.082, 6.463], [3.843, 5.244, 7.499], [4.466, 4.386, 15.539], [5.515, 7.686, 21.731], [5.514, 10.41, 21.538], [6.893, 1.572, 16.687], [9.014, 7.686, 21.73], [7.266, 5.2, 23.492], [5.505, 6.257, 18.773], [5.463, 1.22, 18.186], [9.017, 10.409, 21.538], [0.264, 2.759, 23.542], [9.014, 3.907, 23.119], [8.362, 4.262, 19.68], [4.556, 9.777, 17.396], [3.764, 5.2, 23.493], [9.012, 2.435, 21.73], [2.82, 1.058, 14.777], [3.764, 8.008, 23.544], [7.264, 2.758, 23.548], [10.085, 0.547, 15.32], [0.352, 1.198, 19.917], [0.269, 5.312, 16.267], [9.016, 9.156, 23.121], [0.265, 8.008, 23.544], [0.265, 10.451, 23.495], [5.722, 8.123, 17.953], [0.967, 5.202, 18.063], [8.631, 8.93, 18.533], [8.261, 6.53, 16.938], [7.206, 6.019, 19.77], [0.631, 6.714, 19.778], [4.821, 4.397, 18.616], [0.263, 5.201, 23.493], [2.015, 3.906, 23.119], [9.442, 0.156, 18.883], [10.145, 4.12, 19.001], [6.748, 7.901, 14.998], [7.264, 10.449, 23.495], [3.639, 1.787, 19.966], [2.128, 3.583, 17.901], [9.016, 5.16, 21.535], [3.807, 6.857, 19.811], [2.015, 10.409, 21.538], [5.515, 5.16, 21.536], [5.515, 2.435, 21.732], [1.296, 7.454, 15.064], [5.515, 3.907, 23.119], [7.264, 6.571, 22.019], [3.34, 0.842, 16.608], [7.614, 3.998, 17.777], [0.258, 0.541, 17.376], [2.015, 2.434, 21.73], [8.566, 1.974, 15.492], [3.765, 2.759, 23.545], [3.764, 1.32, 22.021], [5.308, 2.707, 19.464], [7.265, 8.008, 23.546], [2.014, 5.16, 21.536], [2.015, 9.156, 23.12], [3.01, 9.644, 18.754], [5.6, 2.816, 15.85], [0.264, 6.57, 22.018], [5.515, 9.156, 23.121], [0.263, 1.32, 22.02], [2.014, 7.686, 21.728], [3.764, 10.45, 23.496], [3.172, 5.837, 16.019], [2.84, 6.521, 12.041], [2.202, 7.962, 19.523], [4.886, 5.156, 13.743], [7.264, 1.32, 22.021], [3.764, 6.571, 22.018], [7.685, 8.5, 16.832], [0.142, 6.3, 15.136], [1.578, 3.377, 14.228], [3.586, 8.55, 16.091], [1.986, 1.58, 18.504], [8.676, 3.256, 14.66], [0.295, 8.771, 12.885], [9.908, 5.17, 12.172], [7.945, 4.528, 15.171], [6.373, 10.175, 16.377], [9.118, 9.416, 15.804], [1.359, 4.308, 12.993], [6.907, 6.366, 13.898], [1.422, 10.118, 14.728], [1.023, 8.74, 14.212], [3.402, 4.417, 12.154], [0.549, 7.361, 10.843], [5.943, 5.581, 16.53], [1.028, 2.119, 14.877], [8.167, 1.327, 18.196], [1.892, 7.215, 17.661]]}, "structure_after_r2SCAN": {"cell_angstrom": [10.5, 10.5, 29.0], "elements": "O Si Si O O O Si O O O O Si O Si Si O Si Si O O O Si Si O O O O O O O O O Si O O O Si Si O O O Si O O O O Si O Si O Si O O O O Si O O Si Si O O Si Si O O Si O Si O O O Hf O O Hf O O Hf O O O Hf Hf Hf O O Hf O O Hf O O Hf O O O Hf O O O O O O Hf Hf O O O O O O O O O O O Hf Hf O O O O O O Hf Hf O O Hf O O Hf Hf Hf O O O O Hf O Hf Hf Hf Be Be O Ce Be O Ce O O O O Ce O Be Ce O O O O O", "tags": "11011110011110101111101110110111100101000000001100000110011111001001000012212211222112212211122211111112211121121222122111212212221122222111122111111111111111111111", "positions_angstrom": [[1.218, 2.265, 9.649], [1.989, 9.618, 9.352], [0.545, 3.571, 9.053], [2.945, 1.459, 11.601], [10.51, 4.505, 10.251], [7.47, 1.986, 12.063], [4.525, 1.269, 12.039], [4.433, 6.752, 5.466], [5.133, 9.379, 5.962], [8.953, 9.253, 10.786], [4.935, 5.632, 9.73], [2.163, 7.2, 10.743], [9.475, 0.529, 13.25], [8.955, 9.348, 7.102], [7.731, 5.172, 16.398], [5.259, 4.156, 5.522], [0.058, 8.88, 11.327], [7.673, 8.061, 10.684], [9.456, 3.134, 13.077], [5.208, 0.385, 10.856], [7.281, 4.669, 12.434], [8.358, 6.497, 8.356], [2.775, 7.583, 16.087], [3.143, 3.304, 14.582], [3.594, 3.235, 9.958], [4.256, 7.725, 7.903], [2.808, 8.663, 10.401], [8.512, 6.826, 9.956], [6.817, 6.023, 8.28], [5.195, 2.821, 12.063], [7.312, 2.936, 19.934], [7.281, 7.586, 12.106], [6.089, 10.409, 9.591], [9.848, 2.943, 8.078], [9.446, 10.3, 8.316], [9.98, 6.406, 13.704], [4.066, 5.213, 5.9], [2.741, 1.906, 9.998], [5.896, 3.523, 7.932], [5.955, 1.586, 6.007], [10.474, 4.151, 5.789], [6.244, 3.152, 6.386], [1.408, 8.662, 8.139], [2.59, 8.597, 5.899], [10.284, 9.016, 6.177], [8.441, 7.936, 7.676], [6.721, 3.368, 11.688], [9.591, 1.416, 10.798], [6.064, 0.06, 6.62], [7.864, 3.404, 6.2], [1.165, 8.214, 6.606], [2.559, 4.74, 5.452], [1.379, 4.453, 7.955], [7.49, 0.697, 9.616], [4.422, 0.729, 13.53], [1.242, 4.994, 6.404], [0.971, 6.608, 6.435], [2.452, 6.343, 9.417], [9.055, 1.724, 12.329], [9.034, 0.282, 9.805], [6.546, 8.832, 9.804], [6.871, 3.865, 10.142], [9.262, 3.897, 6.864], [3.867, 6.323, 8.693], [2.831, 0.47, 9.107], [5.434, 0.229, 8.12], [4.122, 8.143, 6.305], [0.674, 9.98, 10.287], [6.134, 4.733, 8.993], [9.126, 5.378, 7.506], [7.634, 10.082, 6.463], [3.843, 5.244, 7.499], [4.348, 4.315, 16.042], [5.624, 7.482, 21.46], [5.623, 10.205, 21.267], [7.08, 1.723, 16.648], [9.124, 7.481, 21.459], [7.376, 4.995, 23.221], [5.654, 6.342, 18.481], [5.686, 1.308, 18.179], [9.126, 10.205, 21.267], [0.373, 2.555, 23.271], [9.124, 3.702, 22.848], [8.622, 4.213, 19.328], [4.765, 9.927, 17.38], [3.873, 4.996, 23.222], [9.122, 2.231, 21.459], [2.898, 1.174, 14.805], [3.873, 7.804, 23.274], [7.373, 2.554, 23.277], [10.175, 0.57, 15.186], [0.521, 1.074, 19.703], [0.666, 5.267, 15.895], [9.125, 8.952, 22.85], [0.374, 7.804, 23.273], [0.375, 10.246, 23.224], [5.861, 8.198, 17.784], [1.214, 5.294, 17.773], [8.646, 8.923, 18.346], [8.446, 6.57, 16.729], [7.339, 5.917, 19.475], [0.786, 6.578, 19.509], [4.94, 4.415, 18.23], [0.373, 4.996, 23.222], [2.124, 3.702, 22.848], [9.539, 0.077, 18.744], [10.51, 3.969, 18.613], [6.692, 7.958, 14.894], [7.374, 10.244, 23.224], [3.679, 1.878, 19.666], [2.562, 3.81, 17.378], [9.126, 4.955, 21.264], [3.888, 6.78, 19.515], [2.125, 10.204, 21.267], [5.624, 4.956, 21.266], [5.624, 2.231, 21.461], [1.649, 7.542, 14.859], [5.624, 3.702, 22.848], [7.373, 6.367, 21.748], [3.431, 1.009, 16.647], [7.871, 3.965, 17.451], [0.351, 0.511, 17.239], [2.124, 2.23, 21.459], [8.665, 2.018, 15.368], [3.874, 2.555, 23.274], [3.874, 1.115, 21.75], [5.389, 2.84, 19.357], [7.374, 7.803, 23.276], [2.123, 4.955, 21.265], [2.124, 8.951, 22.849], [3.303, 9.612, 18.714], [5.684, 2.903, 15.853], [0.373, 6.366, 21.747], [5.625, 8.952, 22.85], [0.372, 1.116, 21.749], [2.123, 7.482, 21.457], [3.874, 10.246, 23.225], [3.557, 6.187, 16.232], [2.772, 6.492, 12.014], [2.331, 7.998, 19.37], [4.697, 5.18, 13.859], [7.373, 1.116, 21.75], [3.873, 6.367, 21.748], [7.821, 8.547, 16.581], [0.528, 6.376, 14.87], [1.539, 3.55, 14.509], [3.722, 8.87, 15.985], [1.951, 1.806, 18.287], [8.75, 3.289, 14.52], [0.428, 8.871, 12.817], [9.856, 5.206, 12.163], [8.102, 4.626, 14.92], [6.596, 10.317, 16.306], [9.302, 9.362, 15.598], [1.335, 4.318, 13.122], [6.591, 6.359, 13.858], [1.534, 10.22, 14.628], [1.228, 8.836, 14.083], [3.351, 4.422, 12.395], [0.514, 7.386, 10.796], [6.127, 5.619, 16.38], [1.057, 2.186, 15.017], [8.375, 1.414, 18.173], [1.858, 7.496, 17.458]]}, "run_times": ["melt and quench of 2 cells with the learned potential PET-MAD, 64 runs (164 atoms): 2,115 to 5,025 s each on 4 vCPUs (AMD EPYC, Intel Xeon).", "r²SCAN relaxation, 128 runs (164 atoms): 393 to 2,494 s each on 16 vCPUs (AMD EPYC, Intel Xeon).", "HSE06 single point, 4 runs (164 atoms): 397 to 763 s each on 16 vCPUs (AMD EPYC)."]}